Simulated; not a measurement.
{"material": "amorphous Zn₅₆Sn₄₄ oxide", "nominal_atomic_percent": {"O": 59.02, "Sn": 18.03, "Zn": 22.95}, "how_its_cells_were_made": "The learned potential PET-MAD-S 1.6 cooled 6 melts of about 100 atoms (starting temperature 3100 to 3600 K) at 69 to 220 K/ps, with its pressure corrected to DFT's, to 45% of their starting temperature, and then to 300 K in a few ps. VASP, in r²SCAN+rVV10 without spin, then relaxed each glass's atoms and volume at 0 K. Springs kept the hot anions from pairing. So fast a quench leaves more disorder than a real glass has, and the composition may really crystallise or unmix.", "cell": "Number 2 of 6. One cell's values scatter about the glass's.", "atoms_in_the_cell": {"O": 59, "Sn": 18, "Zn": 23}, "structure": {"method": "A learned potential's quench, last relaxed in r²SCAN+rVV10 by our DFT code.", "cubic_cell_side_angstrom": 10.759, "positions_angstrom": {"O": [[6.19, 1.15, 7.13], [9.46, 9.44, 6.35], [6.8, 4.25, 0.48], [0.55, 5.4, 7.57], [6.51, 3.58, 8.42], [0.68, 1.01, 0.47], [1.04, 3.18, 6.38], [7.63, 7.33, 10.44], [3.47, 2.51, 7.1], [10.64, 7.04, 1.55], [4.33, 2.69, 1.18], [8.39, 5.77, 7.85], [0.42, 0.83, 5.69], [3.82, 3.82, 9.38], [9.64, 5.08, 10.68], [1.27, 3.52, 1.05], [9.86, 7.9, 8.92], [7.18, 6.78, 4.89], [3.85, 7.94, 9.26], [8.94, 0.85, 8.07], [1.57, 5.81, 10.12], [7.69, 9.53, 2.95], [4.43, 6.26, 0.59], [3.66, 1.0, 9.73], [5.94, 6.92, 7.77], [8.46, 5.46, 2.8], [7.18, 9.37, 8.28], [3.16, 5.59, 7.03], [1.5, 9.5, 3.68], [2.38, 1.49, 3.32], [6.47, 9.95, 5.31], [4.96, 1.0, 3.72], [3.38, 10.6, 1.4], [8.95, 9.59, 0.31], [4.75, 8.82, 3.24], [8.48, 0.79, 4.97], [3.04, 3.78, 4.44], [9.6, 3.22, 8.31], [3.14, 0.12, 5.4], [4.2, 7.19, 5.35], [4.36, 9.54, 7.34], [6.22, 1.47, 9.83], [1.08, 6.19, 4.47], [2.65, 7.2, 2.11], [9.98, 8.39, 3.89], [1.25, 2.74, 9.07], [8.69, 4.14, 5.37], [6.73, 7.27, 1.98], [5.6, 9.61, 0.11], [5.85, 4.31, 5.71], [1.06, 10.76, 8.28], [8.87, 2.22, 0.12], [5.23, 5.19, 3.24], [6.76, 0.8, 1.58], [1.84, 8.24, 7.09], [1.5, 8.83, 10.64], [10.69, 3.26, 3.42], [10.06, 0.62, 2.81], [7.34, 2.73, 3.39]], "Sn": [[7.22, 9.03, 1.05], [6.91, 0.53, 3.62], [7.79, 10.57, 6.77], [7.11, 4.81, 4.25], [7.83, 7.52, 8.45], [3.34, 10.38, 3.39], [2.24, 4.06, 7.89], [3.97, 7.48, 7.33], [4.93, 2.27, 8.4], [4.72, 6.94, 2.47], [0.94, 7.66, 3.14], [10.23, 10.26, 4.54], [7.98, 5.77, 0.9], [7.92, 2.34, 9.06], [2.75, 7.27, 10.73], [0.8, 1.92, 2.26], [4.96, 0.77, 0.59], [0.11, 1.67, 7.55]], "Zn": [[10.54, 6.08, 9.19], [10.51, 3.25, 10.29], [10.4, 8.38, 0.06], [2.41, 2.0, 5.37], [4.92, 0.24, 6.02], [9.16, 2.6, 4.35], [2.01, 10.65, 10.28], [4.18, 5.16, 5.2], [4.04, 2.84, 3.09], [1.35, 6.61, 6.29], [1.16, 4.27, 4.43], [2.45, 10.12, 7.03], [9.66, 4.66, 6.86], [0.57, 5.31, 1.07], [0.07, 9.07, 7.74], [2.66, 2.71, 10.61], [5.28, 9.39, 9.01], [5.83, 8.16, 4.95], [7.4, 2.7, 1.45], [4.91, 4.44, 0.17], [8.3, 7.56, 3.6], [9.56, 0.49, 0.83], [6.6, 5.13, 7.24]]}}, "density": {"method": "The volume that VASP's r²SCAN+rVV10 gave after the learned potential's quench.", "known_error": "It was 4% from the measured density (root mean square) in 45 oxide glasses and dense films.", "g_per_cm3": 6.11}, "thermal_conductivity": {"method": "Calculated by the harmonic theory of Allen and Feldman, in r²SCAN+rVV10 without spin, by our plane-wave PAW DFT code. That relaxed the cell's atoms again at its volume, to 0.003 eV/Å, and found its force constants by perturbation theory, at 500 eV and Γ. They were interpolated to 4×4×4 wavevectors, with the long-ranged forces of the Born charges. A mode's diffusivity sums its couplings to the others by the heat flux, and we gave that sum's delta function a Gaussian's standard deviation of 0.99 meV, which is four spacings of the lower half of the modes. The modes have Bose–Einstein statistics, and the structure is frozen at every temperature. Anharmonicity, the long free paths of sound waves, any electrons' heat and a film's interfaces are left out.", "known_error": "It usually reads low, and it failed its check on films. For about 55 bulk oxide glasses at room temperature, it gave a median 0.8 of the measured value, and 0.65 to 1.1 for eight in ten. About a quarter of those were measured as diffusivities, which we multiplied by our own heat capacities. For 19 oxide and nitride films the median was 0.8 too, but that range was 0.5 to 1.6, and it predicted the changes between one laboratory's films no better than assuming none. In–Zn and In–Ga–Zn oxides read 0.45 to 0.75, and no oxide of Hf or Zr could be checked. Other temperatures are nearly unchecked, and the cold values can be much lower still, as Si₃N₄'s was at 100 K.", "at_300_k_w_per_m_k": 0.802, "along_x_y_and_z_at_300_k_w_per_m_k": [0.861, 0.766, 0.779], "by_temperature_w_per_m_k": {"100 K": 0.457, "150 K": 0.598, "200 K": 0.692, "250 K": 0.757, "300 K": 0.802, "400 K": 0.857, "500 K": 0.886, "600 K": 0.904}}, "dielectric_response": {"method": "Perturbation theory in r²SCAN+rVV10 by our DFT code, on a shifted 2×2×2 mesh, with the ions' part from the harmonic modes at Γ. One soft mode can dominate that part in a cell.", "known_error": "These weren't themselves checked against measurements. In 356 oxide cells both constants were a median 2% above those of a method in VASP, whose static constant erred by about 25% against measured oxides. That one was 1.6 to 1.8 times too high for five of nine films with much La or Zr, and only 0.4 to 0.6 of the four highest measured constants, those of Nb₂O₅, SrTa₂O₆, LaLuO₃ and a bismuth borate.", "electronic_dielectric_constant": 4.32, "static_dielectric_constant": 14.1, "mean_born_charges_e": {"O": -2.06, "Sn": 3.99, "Zn": 2.17}}, "notes_on_the_results": {"remarks": ["1 of the 6 melts showed Bragg peaks at first, and ended amorphous only when cooled again, faster."]}, "run_times": ["r²SCAN+rVV10 relaxation, perturbation theory with a field and Allen–Feldman sums in our DFT code (100 atoms): 639 s on 16 vCPUs (AMD EPYC)."]}